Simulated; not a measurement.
{"pair": "H–La", "atomic_numbers": [1, 57], "series": ["Short-range repulsion between H and another atom", "Short-range repulsion between La and another atom"], "about": "The energy of two neutral atoms as they're pushed together, over that of the separate atoms in the same method. It sets how an ion scatters and slows in plasma etching, sputtering and implantation. Each value is that of the lowest electronic state found with the nuclei at rest. A real collision can be too fast to stay in that state, and can eject electrons, and in a solid the neighbours change the last few eV.", "method": "All-electron calculations in PySCF, spin-unrestricted, with scalar relativity (spin-free X2C), Gaussian nuclei, density fitting and no spin–orbit coupling. The basis is Dyall's uncontracted all-electron triple-zeta one, to which we added even-tempered diffuse functions, and d and f functions in its gaps. It has no counterpoise correction. Of the functionals, r²SCAN is the main one, and only ωB97M-V has a term for dispersion.", "search": "At each distance r²SCAN searched the spins and the numbers of filled σ, π, δ and φ orbitals, in the like double-zeta basis, with real orbitals and the symmetry C2v. It moved one electron at a time, tried the neighbouring distances' configurations and orbitals, and tried opposite spins on the two atoms. The other methods ranked up to twelve of its configurations within 2 eV of its lowest, in that basis. Its own lowest few and each of theirs were then run in the triple-zeta basis, where each method gives its lowest. They all start from r²SCAN's orbitals, so they can miss a state that it puts higher or lacks, as where Hartree–Fock would part the two spins further, or slide into another of the same symmetry. No solution's stability was tested, so one may be a saddle point, and too high. For each free atom, up to eight within 2 eV were run in every method. A d-block atom was also run from every high-spin filling of its s and d orbitals, and of their hybrids. Under about 100 eV, Hartree–Fock then made a like search of its own for the pair, and gives the lower of its two results. MP2 and CCSD(T) weren't run on that search's states.", "correlated_methods": "CCSD(T) is unrestricted MP2 in the triple-zeta basis, plus the difference between CCSD(T) and MP2 in the double-zeta one, without its highest empty orbitals. For the pair it's the lowest over the configurations that are lowest in r²SCAN, ωB97M-V or MP2. A run with an amplitude over 0.6 has broken down, and isn't counted, for the pair or for an atom. CCSD(T) also needs the same Hartree–Fock determinant in both bases. So under 100 eV it isn't given where a jump in the difference between their MP2 correlation energies suggests otherwise, as at about 0.2% of points. MP2 and CCSD(T) correlate the outer 30 of the 58 electrons, and are given only at distances where a gap still lies between those and the rest. In MP2 tests of four heavy pairs that freeze shallow shells, that raised the repulsion by up to 4% at 20 to 110 eV, and by up to 16% at a few eV.", "formulas": "ZBL, Kr–C and Molière aren't calculations of this pair. They're the general screened Coulomb formulas that simulators of sputtering and implantation use, with the last two on Firsov's screening length, as in SDTrimSP's manual (Mutzke et al., report IPP 2019-02).", "numerical_checks": "A sample of 89 pairs was searched again, about twice as widely. Atoms with open d shells are the hardest to search, and there is one such atom in 39 of those pairs, and two in 14. Of the sample's 1845 distances, the second search was over 0.05 eV lower at 5 (at worst by 0.08 eV, for Mg–La at 2.2 Å, or 4% of its energy of 2.11 eV), and the first at 4 (at worst by 0.12 eV, for Br–Zr at 2 Å, or 7.1% of its energy of -1.67 eV). At 24 test geometries of 12 pairs, a much finer grid, exact integrals on the same density, and dropping fewer nearly dependent functions each moved r²SCAN's repulsion by at most 0.004 eV, and at most 0.7%.", "lab_check": "This sort of pair hasn't been checked against measurements, which we have only for pairs of noble gases. Pairs of noble gases missed our check against 26 curves of 14 pairs, which were fitted to the scattering of fast beams between 1954 and 1974, and mostly come from one review (Leonas, Sov. Phys. Usp. 15, 266 (1973)). At the middles of those curves, from 0.4 to 78 eV, r²SCAN's closest approach is off by a mean 5.4% (the mark was 5%, the signed mean is +3.7% and the worst 13%), CCSD(T)'s by 5.4% and the ZBL formula's by 9.7%. In its changes between pairs, of a mean 0.61 Å, r²SCAN is off by 21% (the mark was a third), with the right sign in 219 of the 222 over 0.1 Å.", "doubts": ["CCSD(T) puts the free La atom's configuration that is lowest in r²SCAN 0.5 eV over another. So the two methods' curves end in unlike atoms, and r²SCAN's last few eV are less sure, as are the formulas' errors against them.", "Some of these results are doubtful; see the notes after them."], "free_atoms_in_r²SCAN": {"H": {"spin": 1, "highest_filled_level_eV": -8.03}, "La": {"spin": 3, "highest_filled_level_eV": -2.94, "spin_in_other_methods": {"LDA": 1, "PBE0": 1, "ωB97M-V": 1, "MP2": 1, "CCSD(T)": 1}}}, "energies_eV": [{"distance_Å": 0.05, "r²SCAN": 10547.1, "LDA": 10546.0, "PBE0": 10547.1, "ωB97M-V": 10547.0, "Hartree–Fock": 10550.5, "MP2": 10549.6, "CCSD(T)": 10549.4, "ZBL": 11138.6, "Kr–C": 10961.0, "Molière": 10423.6}, {"distance_Å": 0.07, "r²SCAN": 6577.8, "LDA": 6576.3, "PBE0": 6577.7, "ωB97M-V": 6577.7, "Hartree–Fock": 6581.3, "MP2": 6580.2, "CCSD(T)": 6580.0, "ZBL": 6981.1, "Kr–C": 6800.1, "Molière": 6477.4}, {"distance_Å": 0.1, "r²SCAN": 3815.2, "LDA": 3813.8, "PBE0": 3815.2, "ωB97M-V": 3815.1, "Hartree–Fock": 3819.8, "MP2": 3817.5, "CCSD(T)": 3817.4, "ZBL": 4085.0, "Kr–C": 3922.7, "Molière": 3748.8}, {"distance_Å": 0.125, "r²SCAN": 2649.8, "LDA": 2648.3, "PBE0": 2649.7, "ωB97M-V": 2649.5, "Hartree–Fock": 2654.4, "MP2": 2651.7, "CCSD(T)": 2651.1, "ZBL": 2846.6, "Kr–C": 2707.6, "Molière": 2592.2}, {"distance_Å": 0.15, "r²SCAN": 1946.7, "LDA": 1944.8, "PBE0": 1946.5, "ωB97M-V": 1946.0, "Hartree–Fock": 1951.4, "MP2": 1948.3, "CCSD(T)": 1947.9, "ZBL": 2081.8, "Kr–C": 1966.3, "Molière": 1885.6}, {"distance_Å": 0.2, "r²SCAN": 1164.5, "LDA": 1162.4, "PBE0": 1164.2, "ωB97M-V": 1163.8, "Hartree–Fock": 1169.1, "MP2": 1166.0, "CCSD(T)": 1165.8, "ZBL": 1222.4, "Kr–C": 1146.0, "Molière": 1105.9}, {"distance_Å": 0.25, "r²SCAN": 746.7, "LDA": 744.9, "PBE0": 746.5, "ωB97M-V": 746.0, "Hartree–Fock": 751.0, "MP2": 748.1, "CCSD(T)": 748.0, "ZBL": 778.1, "Kr–C": 728.1, "Molière": 712.5}, {"distance_Å": 0.3, "r²SCAN": 499.9, "LDA": 498.4, "PBE0": 499.8, "ωB97M-V": 499.2, "Hartree–Fock": 504.0, "MP2": 501.2, "CCSD(T)": 501.1, "ZBL": 522.6, "Kr–C": 489.2, "Molière": 489.4}, {"distance_Å": 0.35, "r²SCAN": 348.6, "LDA": 347.2, "PBE0": 348.6, "ωB97M-V": 348.0, "Hartree–Fock": 352.6, "MP2": 349.9, "CCSD(T)": 349.7, "ZBL": 365.0, "Kr–C": 341.9, "Molière": 351.9}, {"distance_Å": 0.4, "r²SCAN": 252.8, "LDA": 251.4, "PBE0": 252.8, "ωB97M-V": 252.2, "Hartree–Fock": 256.8, "MP2": 254.1, "CCSD(T)": 253.9, "ZBL": 262.9, "Kr–C": 246.1, "Molière": 261.7}, {"distance_Å": 0.45, "r²SCAN": 189.3, "LDA": 187.9, "PBE0": 189.3, "ωB97M-V": 188.8, "Hartree–Fock": 193.4, "MP2": 190.7, "CCSD(T)": 190.6, "ZBL": 194.0, "Kr–C": 181.3, "Molière": 199.4}, {"distance_Å": 0.5, "r²SCAN": 145.0, "LDA": 143.6, "PBE0": 145.1, "ωB97M-V": 144.6, "Hartree–Fock": 149.3, "MP2": 146.5, "CCSD(T)": 146.3, "ZBL": 146.2, "Kr–C": 136.1, "Molière": 154.9}, {"distance_Å": 0.6, "r²SCAN": 88.1, "LDA": 86.72, "PBE0": 88.21, "ωB97M-V": 87.68, "Hartree–Fock": 92.18, "MP2": 89.18, "CCSD(T)": 89.14, "ZBL": 87.16, "Kr–C": 80.38, "Molière": 97.26}, {"distance_Å": 0.7, "r²SCAN": 54.42, "LDA": 53.15, "PBE0": 54.45, "ωB97M-V": 53.92, "Hartree–Fock": 57.79, "MP2": 55.35, "CCSD(T)": 55.08, "ZBL": 54.66, "Kr–C": 49.83, "Molière": 63.34}, {"distance_Å": 0.8, "r²SCAN": 33.78, "LDA": 32.64, "PBE0": 33.74, "ωB97M-V": 33.24, "Hartree–Fock": 36.48, "MP2": 34.19, "CCSD(T)": 34.11, "ZBL": 35.61, "Kr–C": 32.07, "Molière": 42.27}, {"distance_Å": 0.9, "r²SCAN": 20.97, "LDA": 19.93, "PBE0": 20.89, "ωB97M-V": 20.42, "Hartree–Fock": 23.19, "MP2": 21.18, "CCSD(T)": 21.09, "ZBL": 23.89, "Kr–C": 21.27, "Molière": 28.71}, {"distance_Å": 1.0, "r²SCAN": 12.91, "LDA": 11.93, "PBE0": 12.78, "ωB97M-V": 12.36, "Hartree–Fock": 14.77, "MP2": 12.97, "CCSD(T)": 12.88, "ZBL": 16.4, "Kr–C": 14.44, "Molière": 19.76}, {"distance_Å": 1.1, "r²SCAN": 7.741, "LDA": 6.792, "PBE0": 7.567, "ωB97M-V": 7.183, "Hartree–Fock": 9.338, "MP2": 7.679, "CCSD(T)": 7.591, "ZBL": 11.48, "Kr–C": 9.983, "Molière": 13.74}, {"distance_Å": 1.2, "r²SCAN": 4.331, "LDA": 3.404, "PBE0": 4.123, "ωB97M-V": 3.775, "Hartree–Fock": 5.724, "MP2": 4.178, "CCSD(T)": 4.098, "ZBL": 8.17, "Kr–C": 7.007, "Molière": 9.634}, {"distance_Å": 1.3, "r²SCAN": 2.031, "LDA": 1.122, "PBE0": 1.798, "ωB97M-V": 1.475, "Hartree–Fock": 3.252, "MP2": 1.802, "CCSD(T)": 1.727, "ZBL": 5.896, "Kr–C": 4.977, "Molière": 6.804}, {"distance_Å": 1.4, "r²SCAN": 0.362, "LDA": -0.438, "PBE0": 0.201, "ωB97M-V": -0.106, "Hartree–Fock": 1.521, "MP2": 0.16, "CCSD(T)": 0.088, "ZBL": 4.31, "Kr–C": 3.569, "Molière": 4.834}, {"distance_Å": 1.5, "r²SCAN": -0.812, "LDA": -1.504, "PBE0": -0.899, "ωB97M-V": -1.198, "Hartree–Fock": 0.294, "MP2": -0.978, "CCSD(T)": -1.052, "ZBL": 3.187, "Kr–C": 2.58, "Molière": 3.452}, {"distance_Å": 1.6, "r²SCAN": -1.633, "LDA": -2.222, "PBE0": -1.646, "ωB97M-V": -1.944, "Hartree–Fock": -0.573, "MP2": -1.755, "CCSD(T)": -1.836, "ZBL": 2.382, "Kr–C": 1.877, "Molière": 2.476}], "closest_approach": {"about": "The turning point of a head-on collision with that energy in the centre-of-mass frame, by interpolating each method's energies.", "values": [{"energy_eV": 1, "distance_Å": {"r²SCAN": 1.358, "LDA": 1.307, "PBE0": 1.345, "ωB97M-V": 1.326, "Hartree–Fock": 1.439, "MP2": 1.344, "CCSD(T)": 1.34, "ZBL": 1.92, "Kr–C": 1.803, "Molière": 1.879}, "formulas'_errors_in_%_of_r²SCAN's_distance": {"ZBL": 41.4, "Kr–C": 32.8, "Molière": 38.4}, "of_the_methods_but_Hartree–Fock": {"spread_in_%_of_r²SCAN's_distance": 3.8, "against_ZBL": "all stop the atoms closer together"}}, {"energy_eV": 3, "distance_Å": {"r²SCAN": 1.254, "LDA": 1.215, "PBE0": 1.244, "ωB97M-V": 1.23, "Hartree–Fock": 1.313, "MP2": 1.245, "CCSD(T)": 1.242, "ZBL": 1.52, "Kr–C": 1.453, "Molière": 1.542}, "formulas'_errors_in_%_of_r²SCAN's_distance": {"ZBL": 21.3, "Kr–C": 15.9, "Molière": 23.0}, "of_the_methods_but_Hartree–Fock": {"spread_in_%_of_r²SCAN's_distance": 3.1, "against_ZBL": "all stop the atoms closer together"}}, {"energy_eV": 10, "distance_Å": {"r²SCAN": 1.051, "LDA": 1.033, "PBE0": 1.048, "ωB97M-V": 1.04, "Hartree–Fock": 1.085, "MP2": 1.051, "CCSD(T)": 1.049, "ZBL": 1.14, "Kr–C": 1.1, "Molière": 1.189}, "formulas'_errors_in_%_of_r²SCAN's_distance": {"ZBL": 8.5, "Kr–C": 4.6, "Molière": 13.2}, "of_the_methods_but_Hartree–Fock": {"spread_in_%_of_r²SCAN's_distance": 1.7, "against_ZBL": "all stop the atoms closer together"}}, {"energy_eV": 30, "distance_Å": {"r²SCAN": 0.825, "LDA": 0.817, "PBE0": 0.825, "ωB97M-V": 0.821, "Hartree–Fock": 0.843, "MP2": 0.827, "CCSD(T)": 0.827, "ZBL": 0.842, "Kr–C": 0.816, "Molière": 0.888}, "formulas'_errors_in_%_of_r²SCAN's_distance": {"ZBL": 2.1, "Kr–C": -1.1, "Molière": 7.7}, "of_the_methods_but_Hartree–Fock": {"spread_in_%_of_r²SCAN's_distance": 1.2, "against_ZBL": "all stop the atoms closer together"}}, {"energy_eV": 100, "distance_Å": {"r²SCAN": 0.574, "LDA": 0.571, "PBE0": 0.574, "ωB97M-V": 0.573, "Hartree–Fock": 0.583, "MP2": 0.576, "CCSD(T)": 0.576, "ZBL": 0.572, "Kr–C": 0.557, "Molière": 0.594}, "formulas'_errors_in_%_of_r²SCAN's_distance": {"ZBL": -0.3, "Kr–C": -2.9, "Molière": 3.4}, "of_the_methods_but_Hartree–Fock": {"spread_in_%_of_r²SCAN's_distance": 0.9, "against_ZBL": "they disagree on the sign"}}, {"energy_eV": 300, "distance_Å": {"r²SCAN": 0.3727, "LDA": 0.372, "PBE0": 0.3727, "ωB97M-V": 0.3724, "Hartree–Fock": 0.3748, "MP2": 0.3734, "CCSD(T)": 0.3733, "ZBL": 0.3794, "Kr–C": 0.3694, "Molière": 0.3763}, "formulas'_errors_in_%_of_r²SCAN's_distance": {"ZBL": 1.8, "Kr–C": -0.9, "Molière": 1.0}, "of_the_methods_but_Hartree–Fock": {"spread_in_%_of_r²SCAN's_distance": 0.4, "against_ZBL": "all stop the atoms closer together"}}, {"energy_eV": 1000, "distance_Å": {"r²SCAN": 0.2165, "LDA": 0.2162, "PBE0": 0.2164, "ωB97M-V": 0.2164, "Hartree–Fock": 0.217, "MP2": 0.2166, "CCSD(T)": 0.2166, "ZBL": 0.2214, "Kr–C": 0.2142, "Molière": 0.2107}, "formulas'_errors_in_%_of_r²SCAN's_distance": {"ZBL": 2.3, "Kr–C": -1.0, "Molière": -2.7}, "of_the_methods_but_Hartree–Fock": {"spread_in_%_of_r²SCAN's_distance": 0.2, "against_ZBL": "all stop the atoms closer together"}}, {"energy_eV": 3000, "distance_Å": {"r²SCAN": 0.116, "LDA": 0.1159, "PBE0": 0.116, "ωB97M-V": 0.116, "Hartree–Fock": 0.1161, "MP2": 0.116, "CCSD(T)": 0.116, "ZBL": 0.1211, "Kr–C": 0.1177, "Molière": 0.1146}, "formulas'_errors_in_%_of_r²SCAN's_distance": {"ZBL": 4.4, "Kr–C": 1.5, "Molière": -1.2}, "of_the_methods_but_Hartree–Fock": {"spread_in_%_of_r²SCAN's_distance": 0.1, "against_ZBL": "all stop the atoms closer together"}}]}, "momentum_transfer_cross_section": {"about": "The classical scattering integral of 1 − cos θ over the impact area, at that energy in the centre-of-mass frame, by our own quadrature. A calculated curve counts only where it's positive, so the pair's attraction is left out. The nuclear stopping is the energy that the moving atom loses to one at rest, integrated over the impact area, and so is that area times half its loss in a head-on collision. It's for the elements' mean masses, and leaves out electronic stopping.", "values": [{"energy_eV": 100, "area_Å²": {"r²SCAN": 1.35, "LDA": 1.34, "PBE0": 1.35, "ωB97M-V": 1.35, "Hartree–Fock": 1.4, "MP2": 1.37, "CCSD(T)": 1.36, "ZBL": 1.34, "Kr–C": 1.26, "Molière": 1.48}, "formulas'_errors_in_%_of_r²SCAN's_area": {"ZBL": -1.1, "Kr–C": -6.5, "Molière": 9.1}, "nuclear_stopping": {"H on La": {"energy_in_the_laboratory_eV": 101, "eV_Å²": {"r²SCAN": 1.95, "ZBL": 1.93}}, "La on H": {"energy_in_the_laboratory_eV": 13880, "eV_Å²": {"r²SCAN": 268.0, "ZBL": 266.0}}}}, {"energy_eV": 300, "area_Å²": {"r²SCAN": 0.617, "LDA": 0.613, "PBE0": 0.617, "ωB97M-V": 0.616, "Hartree–Fock": 0.629, "MP2": 0.621, "CCSD(T)": 0.621, "ZBL": 0.621, "Kr–C": 0.59, "Molière": 0.643}, "formulas'_errors_in_%_of_r²SCAN's_area": {"ZBL": 0.7, "Kr–C": -4.4, "Molière": 4.1}, "nuclear_stopping": {"H on La": {"energy_in_the_laboratory_eV": 302, "eV_Å²": {"r²SCAN": 2.67, "ZBL": 2.68}}, "La on H": {"energy_in_the_laboratory_eV": 41641, "eV_Å²": {"r²SCAN": 368.0, "ZBL": 370.0}}}}, {"energy_eV": 1000, "area_Å²": {"r²SCAN": 0.224, "LDA": 0.223, "PBE0": 0.224, "ωB97M-V": 0.224, "Hartree–Fock": 0.225, "MP2": 0.224, "CCSD(T)": 0.224, "ZBL": 0.232, "Kr–C": 0.218, "Molière": 0.218}, "formulas'_errors_in_%_of_r²SCAN's_area": {"ZBL": 3.5, "Kr–C": -2.5, "Molière": -2.5}, "nuclear_stopping": {"H on La": {"energy_in_the_laboratory_eV": 1007, "eV_Å²": {"r²SCAN": 3.22, "ZBL": 3.34}}, "La on H": {"energy_in_the_laboratory_eV": 138803, "eV_Å²": {"r²SCAN": 444.0, "ZBL": 460.0}}}}, {"energy_eV": 3000, "area_Å²": {"r²SCAN": 0.0738, "LDA": 0.0737, "PBE0": 0.0737, "ωB97M-V": 0.0737, "Hartree–Fock": 0.074, "MP2": 0.0738, "CCSD(T)": 0.0738, "ZBL": 0.0786, "Kr–C": 0.0738, "Molière": 0.071}, "formulas'_errors_in_%_of_r²SCAN's_area": {"ZBL": 6.6, "Kr–C": 0.1, "Molière": -3.7}, "nuclear_stopping": {"H on La": {"energy_in_the_laboratory_eV": 3022, "eV_Å²": {"r²SCAN": 3.19, "ZBL": 3.4}}, "La on H": {"energy_in_the_laboratory_eV": 416409, "eV_Å²": {"r²SCAN": 439.0, "ZBL": 468.0}}}}]}, "electronic_states": {"about": "In r²SCAN. The screening is the energy as a share of the bare nuclei's repulsion. The spin is the excess of electrons with one spin over those with the other, or 2S. Where S² is well over S(S + 1), the determinant mixes several spin states, and its spin needn't be the true ground state's. Other methods' spins are given where their lowest configuration's differs. A dipole is positive if the second atom's end is. The next configuration's energy is over the lowest's, and is given only where one that was run lies within 1 eV. It has to differ in its numbers of σ, π, δ or φ electrons, or of doubly filled orbitals.", "values": [{"distance_Å": 0.05, "screening": 0.643, "electrons": "25 σ, 24 π, 9 δ", "spin": 2, "S²": 2.59, "highest_filled_level_eV": -3.12, "dipole_D": 0.41, "spin_in_other_methods": {"Hartree–Fock": 4, "MP2": 4, "CCSD(T)": 4}, "next_configuration_eV": 0.04, "starts_tried": 21}, {"distance_Å": 0.07, "screening": 0.561, "electrons": "25 σ, 24 π, 9 δ", "spin": 2, "S²": 2.56, "highest_filled_level_eV": -3.1, "dipole_D": 0.42, "spin_in_other_methods": {"Hartree–Fock": 4, "MP2": 4, "CCSD(T)": 4}, "next_configuration_eV": 0.04, "starts_tried": 22}, {"distance_Å": 0.1, "screening": 0.465, "electrons": "25 σ, 25 π, 8 δ", "spin": 2, "S²": 2.45, "highest_filled_level_eV": -2.86, "dipole_D": 0.76, "next_configuration_eV": 0.0, "starts_tried": 20}, {"distance_Å": 0.125, "screening": 0.404, "electrons": "25 σ, 25 π, 8 δ", "spin": 2, "S²": 2.44, "highest_filled_level_eV": -3.11, "dipole_D": 0.83, "spin_in_other_methods": {"ωB97M-V": 0, "MP2": 0, "CCSD(T)": 0}, "next_configuration_eV": 0.16, "starts_tried": 22}, {"distance_Å": 0.15, "screening": 0.356, "electrons": "26 σ, 24 π, 8 δ", "spin": 0, "S²": 0.0, "highest_filled_level_eV": -3.37, "dipole_D": 0.77, "next_configuration_eV": 0.35, "starts_tried": 17}, {"distance_Å": 0.2, "screening": 0.284, "electrons": "26 σ, 24 π, 8 δ", "spin": 0, "S²": 0.0, "highest_filled_level_eV": -3.36, "dipole_D": 0.8, "next_configuration_eV": 0.4, "starts_tried": 15}, {"distance_Å": 0.25, "screening": 0.227, "electrons": "26 σ, 24 π, 8 δ", "spin": 0, "S²": 0.01, "highest_filled_level_eV": -3.35, "dipole_D": 0.88, "next_configuration_eV": 0.43, "starts_tried": 14}, {"distance_Å": 0.3, "screening": 0.183, "electrons": "26 σ, 24 π, 8 δ", "spin": 0, "S²": 0.01, "highest_filled_level_eV": -3.35, "dipole_D": 1.04, "next_configuration_eV": 0.46, "starts_tried": 12}, {"distance_Å": 0.35, "screening": 0.149, "electrons": "26 σ, 24 π, 8 δ", "spin": 0, "S²": 0.0, "highest_filled_level_eV": -3.34, "dipole_D": 1.24, "next_configuration_eV": 0.5, "starts_tried": 12}, {"distance_Å": 0.4, "screening": 0.123, "electrons": "26 σ, 24 π, 8 δ", "spin": 0, "S²": 0.0, "highest_filled_level_eV": -3.32, "dipole_D": 1.38, "next_configuration_eV": 0.53, "starts_tried": 12}, {"distance_Å": 0.45, "screening": 0.104, "electrons": "26 σ, 24 π, 8 δ", "spin": 0, "S²": 0.0, "highest_filled_level_eV": -3.29, "dipole_D": 1.21, "next_configuration_eV": 0.51, "starts_tried": 12}, {"distance_Å": 0.5, "screening": 0.0884, "electrons": "26 σ, 24 π, 8 δ", "spin": 0, "S²": 0.41, "highest_filled_level_eV": -3.2, "dipole_D": 0.15, "next_configuration_eV": 0.37, "starts_tried": 14}, {"distance_Å": 0.6, "screening": 0.0644, "electrons": "26 σ, 24 π, 8 δ", "spin": 0, "S²": 0.47, "highest_filled_level_eV": -3.2, "dipole_D": -0.19, "next_configuration_eV": 0.2, "starts_tried": 15}, {"distance_Å": 0.7, "screening": 0.0464, "electrons": "26 σ, 24 π, 8 δ", "spin": 0, "S²": 0.19, "highest_filled_level_eV": -3.31, "dipole_D": 0.0, "next_configuration_eV": 0.07, "starts_tried": 18}, {"distance_Å": 0.8, "screening": 0.0329, "electrons": "26 σ, 24 π, 8 δ", "spin": 0, "S²": 0.0, "highest_filled_level_eV": -3.45, "dipole_D": 0.3, "next_configuration_eV": 0.05, "starts_tried": 18}, {"distance_Å": 0.9, "screening": 0.023, "electrons": "26 σ, 24 π, 8 δ", "spin": 0, "S²": 0.0, "highest_filled_level_eV": -3.5, "dipole_D": 0.55, "next_configuration_eV": 0.06, "starts_tried": 18}, {"distance_Å": 1.0, "screening": 0.0157, "electrons": "26 σ, 24 π, 8 δ", "spin": 0, "S²": 0.0, "highest_filled_level_eV": -3.53, "dipole_D": 0.69, "next_configuration_eV": 0.07, "starts_tried": 18}, {"distance_Å": 1.1, "screening": 0.0104, "electrons": "26 σ, 24 π, 8 δ", "spin": 0, "S²": 0.0, "highest_filled_level_eV": -3.52, "dipole_D": 0.76, "next_configuration_eV": 0.06, "starts_tried": 18}, {"distance_Å": 1.2, "screening": 0.00633, "electrons": "26 σ, 24 π, 8 δ", "spin": 0, "S²": 0.0, "highest_filled_level_eV": -3.51, "dipole_D": 0.76, "next_configuration_eV": 0.05, "starts_tried": 18}, {"distance_Å": 1.3, "screening": 0.00322, "electrons": "26 σ, 24 π, 8 δ", "spin": 0, "S²": 0.0, "highest_filled_level_eV": -3.49, "dipole_D": 0.73, "next_configuration_eV": 0.0, "starts_tried": 17}, {"distance_Å": 1.4, "screening": 0.000618, "electrons": "25 σ, 24 π, 9 δ", "spin": 2, "S²": 2.0, "highest_filled_level_eV": -2.59, "dipole_D": 1.11, "spin_in_other_methods": {"LDA": 0, "PBE0": 0, "ωB97M-V": 0, "Hartree–Fock": 0, "MP2": 0, "CCSD(T)": 0}, "next_configuration_eV": 0.09, "starts_tried": 18}, {"distance_Å": 1.5, "screening": -0.00148, "electrons": "25 σ, 24 π, 9 δ", "spin": 2, "S²": 2.0, "highest_filled_level_eV": -2.67, "dipole_D": 1.38, "spin_in_other_methods": {"LDA": 0, "PBE0": 0, "ωB97M-V": 0, "Hartree–Fock": 0, "MP2": 0, "CCSD(T)": 0}, "next_configuration_eV": 0.18, "starts_tried": 17}, {"distance_Å": 1.6, "screening": -0.00318, "electrons": "25 σ, 24 π, 9 δ", "spin": 2, "S²": 2.0, "highest_filled_level_eV": -2.74, "dipole_D": 1.68, "spin_in_other_methods": {"LDA": 0, "PBE0": 0, "ωB97M-V": 0, "Hartree–Fock": 0, "MP2": 0, "CCSD(T)": 0}, "next_configuration_eV": 0.24, "starts_tried": 17}]}, "convergence_with_the_basis": [{"distance_Å": 0.125, "r²SCAN_eV": {"double_zeta": 2651.8, "triple_zeta": 2649.8, "quadruple_zeta": 2649.3}, "triple_over_quadruple_in_%": 0.0}, {"distance_Å": 0.35, "r²SCAN_eV": {"double_zeta": 349.5, "triple_zeta": 348.6, "quadruple_zeta": 348.2}, "triple_over_quadruple_in_%": 0.1}, {"distance_Å": 0.8, "r²SCAN_eV": {"double_zeta": 34.28, "triple_zeta": 33.78, "quadruple_zeta": 33.66}, "triple_over_quadruple_in_%": 0.4}, {"distance_Å": 1.3, "r²SCAN_eV": {"double_zeta": 2.123, "triple_zeta": 2.031, "quadruple_zeta": 2.018}, "triple_over_quadruple_in_%": 0.6}], "against_VASP": {"about": "How close VASP's PAW files can come. These are other runs than those above: r²SCAN without spin and with Fermi smearing of 0.3 eV, for the pair and its atoms, so that both codes treat spin and occupations alike. The values are free energies. VASP had its PBE-made files, a cubic box of 11 Å and the stated cutoff. Its error is against PySCF with all electrons, and includes those of its frozen cores, its overlapping spheres, its cutoff and its box, and that of PySCF's basis. The box's reached 3.5% in tests with Cs, at 3 eV. VASP's error is given as a percentage only where the all-electron repulsion is over 3 eV. A null is a run that didn't converge or finish, as VASP's may not where its spheres overlap far.", "values": [{"distance_Å": 0.45, "all_electrons_eV": 188.5, "VASP_eV": {"H and La_s at 400 eV": 149.2, "H and La at 400 eV": 143.4, "H_h_GW and La_GW at 900 eV": 168.0}, "error_in_%": {"H and La_s at 400 eV": -20.8, "H and La at 400 eV": -23.9, "H_h_GW and La_GW at 900 eV": -10.9}}, {"distance_Å": 0.5, "all_electrons_eV": 144.2, "VASP_eV": {"H and La_s at 400 eV": 121.7, "H and La at 400 eV": 117.8, "H_h_GW and La_GW at 900 eV": 134.4}, "error_in_%": {"H and La_s at 400 eV": -15.6, "H and La at 400 eV": -18.3, "H_h_GW and La_GW at 900 eV": -6.8}}, {"distance_Å": 0.6, "all_electrons_eV": 87.21, "VASP_eV": {"H and La_s at 400 eV": 81.73, "H and La at 400 eV": 80.01, "H_h_GW and La_GW at 900 eV": 85.87}, "error_in_%": {"H and La_s at 400 eV": -6.3, "H and La at 400 eV": -8.3, "H_h_GW and La_GW at 900 eV": -1.5}}, {"distance_Å": 0.7, "all_electrons_eV": 53.47, "VASP_eV": {"H and La_s at 400 eV": 55.12, "H and La at 400 eV": 52.95, "H_h_GW and La_GW at 900 eV": 54.05}, "error_in_%": {"H and La_s at 400 eV": 3.1, "H and La at 400 eV": -1.0, "H_h_GW and La_GW at 900 eV": 1.1}}, {"distance_Å": 0.8, "all_electrons_eV": 32.81, "VASP_eV": {"H and La_s at 400 eV": 37.03, "H and La at 400 eV": 33.98, "H_h_GW and La_GW at 900 eV": 33.44}, "error_in_%": {"H and La_s at 400 eV": 12.9, "H and La at 400 eV": 3.6, "H_h_GW and La_GW at 900 eV": 1.9}}, {"distance_Å": 0.9, "all_electrons_eV": 20.0, "VASP_eV": {"H and La_s at 400 eV": 24.6, "H and La at 400 eV": 21.15, "H_h_GW and La_GW at 900 eV": 20.37}, "error_in_%": {"H and La_s at 400 eV": 23.0, "H and La at 400 eV": 5.7, "H_h_GW and La_GW at 900 eV": 1.8}}, {"distance_Å": 1.0, "all_electrons_eV": 11.94, "VASP_eV": {"H and La_s at 400 eV": 15.92, "H and La at 400 eV": 12.66, "H_h_GW and La_GW at 900 eV": 12.13}, "error_in_%": {"H and La_s at 400 eV": 33.4, "H and La at 400 eV": 6.1, "H_h_GW and La_GW at 900 eV": 1.6}}, {"distance_Å": 1.1, "all_electrons_eV": 6.751, "VASP_eV": {"H and La_s at 400 eV": 9.742, "H and La at 400 eV": 7.116, "H_h_GW and La_GW at 900 eV": 6.838}, "error_in_%": {"H and La_s at 400 eV": 44.3, "H and La at 400 eV": 5.4, "H_h_GW and La_GW at 900 eV": 1.3}}, {"distance_Å": 1.2, "all_electrons_eV": 3.32, "VASP_eV": {"H and La_s at 400 eV": 5.281, "H and La at 400 eV": 3.479, "H_h_GW and La_GW at 900 eV": 3.353}, "error_in_%": {"H and La_s at 400 eV": 59.1, "H and La at 400 eV": 4.8, "H_h_GW and La_GW at 900 eV": 1.0}}, {"distance_Å": 1.3, "all_electrons_eV": 0.99, "VASP_eV": {"H and La_s at 400 eV": 2.094, "H and La at 400 eV": 1.052, "H_h_GW and La_GW at 900 eV": 1.0}}, {"distance_Å": 1.4, "all_electrons_eV": -0.622, "VASP_eV": {"H and La_s at 400 eV": -0.1, "H and La at 400 eV": -0.604, "H_h_GW and La_GW at 900 eV": -0.622}}, {"distance_Å": 1.5, "all_electrons_eV": -1.748, "VASP_eV": {"H and La_s at 400 eV": -1.545, "H and La at 400 eV": -1.749, "H_h_GW and La_GW at 900 eV": -1.751}}]}, "notes_on_the_results": {"doubts": ["At 0.1, 0.125 Å a coupled-cluster amplitude is over 0.25, so one determinant describes the pair poorly, and MP2 and CCSD(T) are less sure there."]}, "run_times": ["a free atom's levels in PySCF, in r²SCAN and then Hartree–Fock, to choose its frozen core, 2 runs (1 atoms): 2 to 38 s each on 16 vCPUs (AMD EPYC).", "all-electron runs of a free atom in PySCF: a search of its configurations in r²SCAN, and then LDA, PBE0, ωB97M-V, Hartree–Fock, MP2 and CCSD(T), 2 runs (1 atoms): 9 to 610 s each on 16 vCPUs (AMD EPYC).", "all-electron runs of the pair at each distance in PySCF: a search of its configurations in r²SCAN, and then LDA, PBE0, ωB97M-V, Hartree–Fock, MP2 and CCSD(T) (2 atoms): 5,250 s on 32 vCPUs (AMD EPYC).", "a search of the pair's configurations, in all-electron Hartree–Fock in PySCF (2 atoms): 1,417 s on 16 vCPUs (Intel Xeon).", "all-electron runs of a free atom in PySCF, from each high-spin filling of its s and d orbitals: r²SCAN, LDA, PBE0, ωB97M-V, Hartree–Fock, MP2 and CCSD(T) (1 atoms): 790 s on 16 vCPUs (AMD EPYC).", "all-electron r²SCAN single points without spin in PySCF, of the pair and its atoms (2 atoms): 63 s on 16 vCPUs (AMD EPYC)."]}